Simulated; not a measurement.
{"formula": "SrCaZnN2", "space_group": "I4mm", "property": "piezoelectric response", "method": {"name": "r²SCAN, from the Berry phases and stresses of strained cells, the Born charges and the vibrations at Γ, at 0 K", "program": "dft", "known_error": "In our tests of r²SCAN on three crystals like wurtzite, d₃₃ was 2 to 20% from the measured one, and a soft crystal's coefficients, or those whose electrons' and atoms' parts largely cancel, can be much further off."}, "notes": ["The coefficients are the independent ones of one domain, in Voigt's notation, with x along a and y in the plane of a and b. e is for a held strain, and d for a free crystal. Both change sign in the inverted crystal.", "The remaining notes are on the crystal's structure and ground state.", "The gap in r²SCAN is typically 20 to 30% too narrow, by our tests."], "structure": {"cell": {"a": 3.733, "c": 12.611}, "sites": [["Sr", "2a", 0, 0, 0], ["Ca", "2a", 0, 0, 0.322], ["Zn", "2a", 0, 0, 0.658], ["N", "2a", 0, 0, 0.5134], ["N", "2a", 0, 0, 0.802]], "relaxed_in": "r²SCAN", "starting_structure": "a calculated one from the Open Quantum Materials Database"}, "values": {"largest_longitudinal_e_C_per_m2": 0.6, "largest_longitudinal_d_pC_per_N": 4.3, "largest_shear_d_pC_per_N": 6.5, "size_of_hydrostatic_d_pC_per_N": 2.2, "largest_longitudinal_g_mV_m_per_N": 31.9, "largest_thickness_coupling_k2_percent": 1.3, "largest_shear_thickness_coupling_k2_percent": 1.3, "largest_clamped_film_e31f_C_per_m2": 0.49, "largest_harvesting_figure_GPa": 1.8, "e_C_per_m2": {"e15": 0.08, "e31": 0.36, "e33": -0.6}, "d_pC_per_N": {"d15": 3.2, "d31": 3.2, "d33": -4.3}, "elastic_constants_GPa": {"C11": 139, "C12": 32.3, "C13": 43.8, "C33": 206, "C44": 25.1, "C66": 53.3}}, "ground_state": {"method": "r²SCAN", "program": "dft", "energy_above_hull_meV_per_atom": 33, "magnetic_order": "none"}, "notes_on_the_results": {"notes": ["The longitudinal e is largest in size along c, at −0.60 C/m². Of that, 0.00 comes from the electrons with the atoms held, and −0.60 from the atoms' shifts, to which the vibration at 653 cm⁻¹ (81% N and 19% Zn, by kinetic energy) gives −0.74.", "A plate's most nearly longitudinal thickness vibration has a coupling k² of up to 1.3%, with the plate's normal along c. Along it, the static permittivity with the cell held is 14.7, and the stiffness against stretching is 206 GPa. A shear thickness vibration's k² is up to 1.3%, with the normal along any direction 34° from c. Its motion is along (x, y, z) = (0.95, 0.00, −0.31) if the normal lies between x and z, with an e of 0.32 C/m² in size and a stiffness at zero field of 50.6 GPa. The static permittivity along that normal is 16.4.", "In a film that its substrate holds in the plane, the transverse coefficient e₃₁,f, which is the charge on its faces for a stretch in the plane, is up to 0.49 C/m² in size, with the film's normal along c. With that normal, e₃₁,f is +0.49 C/m² for any stretch in the plane. Of the +0.49, +0.06 comes from the electrons with the atoms held, and +0.43 from the atoms' shifts, to which the vibration at 653 cm⁻¹ (81% N and 19% Zn, by kinetic energy) gives +0.27. The harvesting figure e₃₁,f²/ε is up to 1.8 GPa, with the normal along c, where the film's relative permittivity is 15.0.", "In size, the largest longitudinal d is 4.3 pC/N, along c. The largest voltage coefficient g of a plate with electrodes on its faces, which is d over the free crystal's permittivity, both along its normal, is 31.9 mV m/N, along c. The largest shear coefficient of any cut is 6.5 pC/N in size, with the field along any direction 32° from c, and the shear in a plane that contains the field. The hydrostatic coefficient, which is the polarisation that an equal pressure on all sides gives, is 2.2 pC/N in size. For a field along the polar axis, in whichever sense gives the larger result, the least of the three principal strain coefficients is −3.2 pC/N."]}, "run_times": {"this_property": ["r²SCAN DFPT Γ-point phonons, permittivity and Born charges with their ground state (5 atoms, 243 k-points, further k-points of its own for the field's response): 15 s on 16 vCPUs (Intel Xeon).", "r²SCAN single point with Berry-phase polarisation, 5 runs (5 atoms, 9×9×9 k-mesh): 9 to 19 s each on 4 vCPUs (AMD EPYC), summing to 75 s.", "Together these used 9.0 vCPU-minutes."]}}